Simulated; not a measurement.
{"material": "amorphous SiO₂/largely crystalline HfO₂ with an oxide layer of 75% P and 25% Ge", "family": "dipole layers between amorphous silica and largely crystalline hafnia", "design": {"dopant": "P", "codopant": "Ge", "share": 25}, "added_cations_1e14_per_cm2": {"Ge": 1.81, "P": 5.44}, "method": "Learned potentials made this structure. NEP89 quenched the two films, and PET-MAD relaxed them, and then, with every mass set to 25 u, melted the middle of the stack at 5000 K, held it at 3200 K for 4.5 ps, cooled it to 1400 K in 9 ps and then to 100 K, and relaxed it. r²SCAN at 500 eV (PAW, Γ point, dipole correction) then relaxed it for up to 12 steps, towards 0.12 eV/Å. Atoms tagged 0 stayed where the potentials put them, and those tagged 2 moved as one body. The undoped stacks' and crystalline oxides' values were calculated beforehand in the DFT code, with the same PAW files. A threshold shift is the vacuum step of a blank, which is the same stack with a layer of HfO₂, less this stack's. In trials with P alone, no chain of bonds joined the silica to the hafnia in 3 of 16 cells. The shift of such a cell is that of two separate faces with the oxide between them, and not of a bonded gate stack.", "check_against_measurements": "This method missed its check: for six elements, differences between mean shifts were 0.32 V off, where 0.25 was allowed and predicting no change gives 0.44. That supports a large change's direction, and not its size. The other quantities are unchecked. No measured shift was compared for Ge. No measured shift was compared for P.", "limits": "There is no silicon channel, gate metal or fixed charge, and the layer was put at the interface by hand. The potentials have no explicit long-range electrostatics. PET-MAD's energies favour large dipoles more than r²SCAN's do, so it probably exaggerates differences between layers. The slab's free faces can set its gap. The melt's height is fixed by an assumed volume for each oxide, which the added thickness mostly repeats.", "note": "This is one small glass. Its step scatters from glass to glass by 0.6 to 1.2 V, depending on the layer, so only the mean of many is a prediction. A state's shares are as the DFT code divides it among the atoms, and another division would give other shares.", "zero_of_the_shifts": "The blank only adds HfO₂ to HfO₂, which should shift nothing, yet its vacuum step lies 0.26 ± 0.05 V from that of the stack with no layer, for an unknown cause. So the zero of these shifts is unsure by about that much, and those from the blank were mostly more negative than the measured ones. This layer's mean shift is negative from the blank and positive from the stack with no layer, so the calculation doesn't show which way it moves a threshold.", "threshold_shift_of_all_cells_V": {"mean": -0.185, "standard_error": 0.107, "cells": 119, "mean_from_the_stack_with_no_layer": 0.08}, "r2SCAN": {"vacuum_step_hafnia_less_silica_eV": -1.775, "slab_gap_eV": 3.807, "highest_filled_state_shares": {"O": 0.94, "Si": 0.01, "Hf": 0.01, "P": 0.04, "Ge": 0.0}, "lowest_empty_state_shares": {"O": 0.41, "Si": 0.0, "Hf": 0.57, "P": 0.0, "Ge": 0.02}, "threshold_shift_V": -0.121, "largest_force_left_eV_per_angstrom": 0.093, "dopants": {"Ge": {"effective_coordination_number": 4.5, "oxygen_bond_angstrom": 1.813, "share_of_its_oxygens_on_Si": 0.0, "share_of_its_oxygens_on_Hf": 0.67}, "P": {"effective_coordination_number": 3.9, "oxygen_bond_angstrom": 1.535, "share_of_its_oxygens_on_Si": 0.25, "share_of_its_oxygens_on_Hf": 0.54}}, "Si_O_Si_bridges": 44, "oxygens_on_one_Si": 8, "O_O_bonds": 0}, "structure_from_the_learned_potentials": {"cell_angstrom": [10.5, 10.5, 30.0], "elements": "O O O O Si Si O Si Si Si Si O O Si O O O O Si O O O Si O O O Si Si O Si Si Si Si O O O O Si O O O Si O Si O O O O Si O O O O O O Si Si O Si O O O O O Si O O O O Si O O Hf O O O O O O O O O O O O O O Hf O Hf O Hf O O Hf O O O O O Hf Hf O Hf O O O O O Hf O Hf Hf Hf O Hf O Hf O Hf O O O O O O Hf Hf Hf O Hf O O O Hf Hf Hf O O O O Hf Hf O O O O O P O P O Ge O P O O P P O O O P O O O O O Ge O O", "tags": "111001101011111101001001001001000101011101111011100000110100111010100101112111121122211222112212121121212222222112221212121211122212112121121112111111111111111111111111111", "positions_angstrom": [[1.305, 3.294, 10.635], [6.319, 5.119, 16.987], [8.502, 6.503, 12.745], [1.158, 9.436, 7.267], [10.282, 9.322, 8.074], [7.044, 5.878, 12.375], [6.442, 0.503, 13.013], [3.871, 9.848, 6.582], [9.759, 5.706, 13.41], [7.702, 5.45, 6.533], [3.613, 0.287, 9.447], [4.349, 7.146, 10.83], [1.199, 6.125, 10.803], [5.779, 7.937, 13.97], [7.243, 8.653, 13.766], [9.83, 4.378, 12.438], [6.388, 6.367, 6.334], [2.668, 1.803, 12.35], [8.786, 3.986, 8.926], [4.925, 8.612, 6.412], [10.214, 4.686, 9.178], [4.45, 1.598, 8.903], [5.206, 7.167, 7.095], [0.334, 0.78, 11.56], [5.641, 7.363, 8.66], [8.546, 9.056, 5.494], [3.946, 8.501, 11.607], [4.771, 2.083, 7.39], [7.656, 3.997, 5.799], [1.164, 4.763, 9.89], [1.164, 9.407, 5.656], [3.706, 4.853, 7.99], [9.131, 0.048, 5.897], [4.804, 4.985, 9.223], [3.899, 6.18, 7.054], [8.285, 3.402, 10.34], [9.299, 10.493, 7.526], [8.518, 3.592, 11.915], [5.1, 0.868, 15.4], [2.782, 2.358, 14.762], [9.624, 7.906, 7.613], [10.084, 9.86, 11.191], [0.638, 6.509, 13.311], [5.847, 1.504, 14.154], [4.124, 9.841, 10.674], [0.422, 7.996, 5.248], [2.206, 0.937, 9.877], [6.707, 6.127, 10.804], [5.387, 6.359, 9.894], [3.931, 3.467, 7.158], [6.352, 2.299, 7.258], [4.395, 0.877, 6.347], [0.125, 0.099, 5.19], [2.744, 9.601, 5.397], [8.503, 9.958, 11.641], [1.595, 1.761, 11.122], [9.46, 7.758, 5.978], [0.024, 8.471, 11.861], [7.792, 2.586, 6.604], [8.871, 6.288, 5.757], [7.199, 4.266, 12.541], [8.703, 2.122, 12.599], [5.939, 6.428, 13.385], [8.246, 1.367, 5.614], [7.709, 9.994, 13.046], [8.867, 2.793, 7.815], [8.756, 6.081, 17.244], [2.251, 5.004, 8.689], [7.91, 5.144, 8.139], [1.125, 7.279, 11.964], [3.472, 9.816, 8.17], [10.348, 9.562, 9.634], [9.951, 0.784, 20.724], [9.585, 0.992, 16.804], [1.425, 9.479, 24.807], [5.531, 9.241, 20.741], [1.942, 0.081, 15.618], [0.331, 2.825, 20.297], [5.289, 3.812, 18.763], [6.668, 5.981, 24.81], [3.054, 9.591, 21.067], [1.14, 0.695, 19.575], [1.74, 7.728, 22.99], [9.483, 9.484, 24.757], [9.479, 5.988, 24.765], [9.983, 2.391, 14.705], [8.326, 2.486, 21.142], [5.52, 0.731, 24.378], [4.27, 4.238, 22.797], [8.112, 5.984, 23.288], [6.044, 0.7, 19.327], [4.475, 7.493, 20.598], [4.27, 0.731, 22.792], [6.996, 4.233, 22.994], [7.215, 6.096, 18.598], [6.994, 0.732, 22.994], [3.214, 5.975, 21.216], [4.226, 5.991, 24.755], [3.31, 7.854, 19.02], [8.674, 0.958, 19.124], [5.524, 4.232, 24.382], [4.432, 0.708, 20.615], [6.994, 7.733, 22.996], [4.137, 4.244, 20.57], [1.743, 0.731, 22.99], [9.522, 0.732, 22.804], [9.482, 2.482, 24.759], [6.669, 9.483, 24.81], [1.74, 4.235, 22.984], [2.858, 9.48, 23.274], [4.227, 9.484, 24.747], [4.215, 7.605, 17.094], [3.467, 1.414, 16.475], [0.277, 0.73, 24.385], [9.521, 4.235, 22.805], [5.52, 7.732, 24.382], [3.501, 1.389, 18.803], [0.278, 4.231, 24.386], [5.878, 7.812, 18.391], [0.275, 7.73, 24.388], [7.644, 10.023, 17.409], [1.424, 5.977, 24.808], [0.665, 7.342, 19.819], [1.425, 2.484, 24.801], [4.864, 2.531, 13.37], [2.98, 2.288, 21.155], [6.872, 2.543, 19.505], [2.86, 5.982, 23.277], [8.11, 9.483, 23.286], [4.227, 2.483, 24.746], [9.416, 4.147, 20.721], [6.668, 2.482, 24.806], [7.363, 2.092, 17.458], [5.654, 5.896, 20.204], [8.112, 2.482, 23.284], [9.555, 7.831, 20.738], [2.859, 2.484, 23.272], [5.483, 2.587, 20.93], [8.018, 4.29, 19.292], [9.522, 7.729, 22.804], [8.244, 7.742, 19.223], [1.692, 9.033, 19.586], [6.973, 9.358, 19.349], [4.269, 7.731, 22.794], [5.332, 7.878, 15.492], [1.586, 2.302, 17.231], [2.448, 8.179, 12.077], [0.266, 9.493, 21.037], [8.266, 0.883, 17.592], [2.505, 8.008, 15.969], [8.724, 1.763, 14.099], [2.609, 3.963, 19.333], [2.02, 2.304, 19.481], [4.524, 3.272, 16.504], [4.983, 4.435, 17.329], [8.279, 9.616, 21.033], [8.727, 5.99, 21.193], [9.877, 5.39, 16.467], [2.173, 9.388, 16.527], [3.02, 4.239, 13.004], [1.122, 9.281, 17.634], [9.386, 5.306, 14.943], [3.286, 2.859, 13.403], [0.744, 5.874, 16.601], [7.354, 2.206, 14.682], [3.975, 5.593, 17.405], [3.581, 9.79, 17.184], [9.713, 3.856, 16.955], [0.075, 2.433, 16.445], [8.797, 0.225, 14.121], [4.789, 8.731, 12.959]]}, "structure_after_r2SCAN": {"cell_angstrom": [10.5, 10.5, 30.0], "elements": "O O O O Si Si O Si Si Si Si O O Si O O O O Si O O O Si O O O Si Si O Si Si Si Si O O O O Si O O O Si O Si O O O O Si O O O O O O Si Si O Si O O O O O Si O O O O Si O O Hf O O O O O O O O O O O O O O Hf O Hf O Hf O O Hf O O O O O Hf Hf O Hf O O O O O Hf O Hf Hf Hf O Hf O Hf O Hf O O O O O O Hf Hf Hf O Hf O O O Hf Hf Hf O O O O Hf Hf O O O O O P O P O Ge O P O O P P O O O P O O O O O Ge O O", "tags": "111001101011111101001001001001000101011101111011100000110100111010100101112111121122211222112212121121212222222112221212121211122212112121121112111111111111111111111111111", "positions_angstrom": [[1.233, 3.281, 10.597], [6.092, 5.214, 16.882], [8.432, 6.512, 12.751], [1.158, 9.436, 7.267], [10.282, 9.322, 8.074], [6.977, 5.886, 12.383], [6.362, 0.502, 12.965], [3.871, 9.848, 6.582], [9.691, 5.716, 13.408], [7.702, 5.45, 6.533], [3.581, 0.305, 9.43], [4.268, 7.164, 10.787], [1.16, 6.109, 10.804], [5.685, 7.936, 13.942], [7.15, 8.658, 13.745], [9.761, 4.384, 12.446], [6.388, 6.367, 6.334], [2.637, 1.815, 12.261], [8.786, 3.986, 8.926], [4.925, 8.612, 6.412], [10.201, 4.703, 9.16], [4.45, 1.598, 8.903], [5.206, 7.167, 7.095], [0.29, 0.763, 11.539], [5.641, 7.363, 8.66], [8.546, 9.056, 5.494], [3.863, 8.512, 11.572], [4.771, 2.083, 7.39], [7.656, 3.997, 5.799], [1.147, 4.762, 9.872], [1.164, 9.407, 5.656], [3.706, 4.853, 7.99], [9.131, 0.048, 5.897], [4.79, 4.99, 9.229], [3.899, 6.18, 7.054], [8.255, 3.42, 10.328], [9.299, 10.493, 7.526], [8.455, 3.607, 11.901], [4.96, 0.921, 15.319], [2.683, 2.45, 14.638], [9.624, 7.906, 7.613], [10.032, 9.841, 11.182], [0.578, 6.503, 13.311], [5.749, 1.523, 14.079], [4.056, 9.868, 10.678], [0.422, 7.996, 5.248], [2.152, 0.943, 9.812], [6.646, 6.163, 10.824], [5.343, 6.377, 9.892], [3.931, 3.467, 7.158], [6.352, 2.299, 7.258], [4.395, 0.877, 6.347], [0.125, 0.099, 5.19], [2.744, 9.601, 5.397], [8.444, 9.948, 11.621], [1.532, 1.75, 11.063], [9.46, 7.758, 5.978], [-0.058, 8.441, 11.851], [7.792, 2.586, 6.604], [8.871, 6.288, 5.757], [7.135, 4.272, 12.533], [8.615, 2.117, 12.543], [5.862, 6.419, 13.392], [8.246, 1.367, 5.614], [7.628, 9.988, 13.012], [8.867, 2.793, 7.815], [8.567, 6.116, 17.201], [2.251, 5.004, 8.689], [7.91, 5.144, 8.139], [1.061, 7.266, 11.956], [3.472, 9.816, 8.17], [10.336, 9.544, 9.637], [9.696, 0.878, 20.628], [9.352, 1.067, 16.747], [1.153, 9.561, 24.7], [5.268, 9.319, 20.641], [1.77, 0.169, 15.461], [0.069, 2.905, 20.17], [5.063, 3.908, 18.667], [6.395, 6.062, 24.703], [2.785, 9.642, 20.957], [0.877, 0.778, 19.465], [1.467, 7.81, 22.884], [9.211, 9.565, 24.651], [9.207, 6.07, 24.658], [9.861, 2.426, 14.652], [8.078, 2.572, 21.046], [5.248, 0.813, 24.272], [3.998, 4.32, 22.69], [7.84, 6.066, 23.181], [5.792, 0.781, 19.252], [4.192, 7.585, 20.491], [3.998, 0.813, 22.685], [6.723, 4.315, 22.887], [6.982, 6.173, 18.502], [6.722, 0.814, 22.887], [2.942, 6.06, 21.105], [3.954, 6.073, 24.648], [3.046, 7.946, 18.9], [8.411, 1.041, 19.04], [5.252, 4.314, 24.275], [4.173, 0.787, 20.514], [6.722, 7.814, 22.89], [3.88, 4.337, 20.455], [1.471, 0.813, 22.883], [9.25, 0.814, 22.697], [9.209, 2.564, 24.652], [6.396, 9.564, 24.703], [1.468, 4.316, 22.878], [2.586, 9.562, 23.167], [3.954, 9.565, 24.64], [3.978, 7.657, 16.989], [3.306, 1.488, 16.345], [0.005, 0.812, 24.278], [9.249, 4.316, 22.698], [5.247, 7.814, 24.276], [3.275, 1.444, 18.721], [0.006, 4.313, 24.279], [5.613, 7.894, 18.298], [0.003, 7.811, 24.282], [7.397, 10.114, 17.313], [1.152, 6.059, 24.701], [0.384, 7.452, 19.665], [1.152, 2.566, 24.694], [4.798, 2.559, 13.271], [2.705, 2.365, 21.047], [6.62, 2.621, 19.421], [2.588, 6.064, 23.17], [7.838, 9.564, 23.179], [3.955, 2.565, 24.639], [9.166, 4.232, 20.616], [6.396, 2.564, 24.699], [7.119, 2.179, 17.369], [5.386, 5.992, 20.111], [7.84, 2.564, 23.178], [9.293, 7.925, 20.625], [2.587, 2.566, 23.165], [5.22, 2.678, 20.831], [7.747, 4.371, 19.215], [9.25, 7.811, 22.697], [7.978, 7.829, 19.115], [1.427, 9.13, 19.447], [6.699, 9.436, 19.244], [3.997, 7.812, 22.687], [5.183, 7.896, 15.448], [1.41, 2.338, 17.142], [2.369, 8.187, 12.049], [0.002, 9.585, 20.919], [8.017, 0.971, 17.508], [2.305, 8.103, 15.823], [8.62, 1.768, 14.041], [2.372, 4.033, 19.216], [1.781, 2.372, 19.354], [4.347, 3.338, 16.408], [4.769, 4.514, 17.23], [8.01, 9.693, 20.927], [8.472, 6.076, 21.077], [9.718, 5.423, 16.469], [1.989, 9.485, 16.382], [2.991, 4.278, 12.849], [0.926, 9.392, 17.477], [9.29, 5.325, 14.933], [3.226, 2.901, 13.278], [0.577, 5.906, 16.658], [7.251, 2.213, 14.617], [3.743, 5.651, 17.294], [3.389, 9.873, 17.055], [9.531, 3.89, 16.954], [-0.117, 2.479, 16.394], [8.707, 0.232, 14.087], [4.714, 8.725, 12.921]]}, "run_times": ["melt and quench of 2 cells with the learned potential PET-MAD, 64 runs (171 atoms): 2,592 to 8,457 s each on 4 vCPUs (AMD EPYC, Intel Xeon).", "r²SCAN relaxation, 127 runs (171 atoms): 116 to 1,870 s each on 16 vCPUs (AMD EPYC, Intel Xeon).", "HSE06 single point, 4 runs (171 atoms): 499 to 594 s each on 16 vCPUs (AMD EPYC)."]}